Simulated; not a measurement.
{"formula": "Bi3ScSe6", "space_group": "P2_1/m", "property": "surface energy and band edges", "of": {"face": "(1 0 0)", "termination": "BiSe, with Se at 0.37 Å beneath it as cut"}, "method": {"name": "r²SCAN+rVV10 on a slab, with HSE06 for the band edges that are marked so", "program": "dft", "known_error": "In our tests on ten faces, ionisation energies were on average 0.4 eV off in HSE06 and 0.8 in r²SCAN, and up to 1.1 and 1.7 too low (MgO), and seven faces' affinities 0.3 and 0.4 eV off on average, and up to 0.9 and 1.2; the surface energy is untested."}, "notes": ["The band edges are the crystal's own, and leave out the face's states in the gap.", "The cut breaks 12.6 Bi–Se (3.09 to 3.17 Å) bonds per nm², for the two new faces together.", "The slab is bare and stoichiometric. A learned potential (PET-OMat) chose its cut and starting positions, from which r²SCAN+rVV10 relaxed it, with its middle held. A reconstruction may have been missed.", "The remaining notes are on the crystal's structure and ground state.", "The ground state's band edges weren't searched for again with spin–orbit coupling, so its gap with that may be too wide. The ground state's two gaps alone don't show whether spin–orbit coupling has inverted the bands.", "Without spin–orbit coupling, the gap in r²SCAN+rVV10 of a compound of Pb, Bi or Po can be far wider than the real one, as it is in PbTe and Bi₂Te₃.", "With spin–orbit coupling a gap in r²SCAN+rVV10 is usually too narrow, unless the bands are inverted, so it needn't be nearer the real one than the gap without."], "caution": "Some of these results are doubtful; see the notes after them.", "structure": {"cell": {"a": 11.998, "b": 4.002, "c": 11.853, "beta": 106.01}, "sites": [["Bi", "2e", 0.018, 0.25, 0.3062], ["Bi", "2e", 0.4102, 0.25, 0.8518], ["Bi", "2e", 0.6626, 0.25, 0.5791], ["Sc", "2e", 0.8193, 0.25, 0.9659], ["Se", "2e", 0.0402, 0.25, 0.9043], ["Se", "2e", 0.2102, 0.25, 0.2216], ["Se", "2e", 0.3768, 0.25, 0.0726], ["Se", "2e", 0.4082, 0.25, 0.5886], ["Se", "2e", 0.7534, 0.25, 0.1869], ["Se", "2e", 0.8786, 0.25, 0.5279]], "relaxed_in": "r²SCAN+rVV10", "starting_structure": "a calculated one from the Alexandria database", "slab": {"atoms": 40, "thickness_A": 23.1, "surface_cell": {"a": 4.0, "b": 11.85, "gamma": 90.0}}}, "values": {"surface_energy_J_per_m2": 0.41, "ionisation_energy_eV": 4.71, "electron_affinity_eV": 3.79, "ionisation_energy_hse06_eV": 4.84, "electron_affinity_hse06_eV": 3.67, "gap_at_face_eV": 0.76, "empty_surface_states_below_conduction_bottom_eV": 0.16, "tensile_surface_stress_averaged_over_directions_N_per_m": 0.7, "outer_atoms_move_out_from_slab_middle_A": {"Se": 0.24, "Bi": 0.01}}, "ground_state": {"method": "r²SCAN+rVV10", "program": "dft", "energy_above_hull_meV_per_atom": 85, "magnetic_order": "none"}, "notes_on_the_results": {"notes": ["The values leave out spin–orbit coupling, which takes the crystal's gap from 0.91 to 0.35 eV, and can move both band edges. If it inverts the bands, the real face may have states that cross the gap.", "Another cut of this face gives 0.53 J/m²."]}, "run_times": {"this_property": ["The learned potential PET-OMat, first guess at the structure, which DFT may not use (20 atoms): 8 s on 4 vCPUs (Intel Xeon).", "The learned potential PET-OMat, screening and relaxations of candidate slabs, 3 runs (at most 128 atoms): from 47 s (1 face) to 8.9 min (13 faces) on 16 vCPUs, summing to 10 min.", "r²SCAN+rVV10 relaxation in a fixed cell (40 atoms, 8 k-points, cell with vacuum, 8 steps): 47 s on 16 vCPUs (AMD EPYC).", "r²SCAN+rVV10 relaxation in a fixed cell (20 atoms, 8 k-points, cell with vacuum, 6 steps): 33 s on 4 vCPUs (Intel Xeon 6975P-C).", "r²SCAN+rVV10 single point (40 atoms, 14 k-points, cell with vacuum): 3 s on one H100 GPU.", "r²SCAN+rVV10 single point, 4 runs (20 atoms): from 15 s (63 k-points) to 37 s (21 k-points, cell with vacuum) on 4 vCPUs, summing to 1.8 min.", "r²SCAN+rVV10 relaxation in a fixed cell, 6 runs (cell with vacuum): from 13 s (20 atoms, 8 k-points, 7 steps) to 65 s (60 atoms, 12 k-points, 7 steps) on 16 vCPUs, summing to 4.2 min.", "r²SCAN+rVV10 single point, 7 runs (cell with vacuum): from 9 s (20 atoms, 21 k-points) to 41 s (60 atoms, 14 k-points) on 16 vCPUs (AMD EPYC), summing to 2.5 min.", "r²SCAN+rVV10 single point, 3 runs (20 atoms, 8 k-points, cell with vacuum): 29 to 38 s each on 4 vCPUs, summing to 1.7 min.", "r²SCAN+rVV10 single point with band energies, 5 runs: from 7 s (20 atoms, 36 k-points, bands at 1 k-point) to 2.1 min (60 atoms, 14 k-points, bands at 21 k-points, cell with vacuum) on 16 vCPUs, summing to 4.7 min.", "r²SCAN+rVV10 single point with band energies (20 atoms, 18 k-points, bands at 1 k-point): 28 s on 4 vCPUs (Intel Xeon).", "HSE06 single point with band energies (20 atoms, 36 k-points, bands at 7 k-points): 33 s on 32 vCPUs (AMD EPYC).", "HSE06 single point, 4 runs (8 k-points, cell with vacuum): from 39 s (20 atoms) to 2.4 min (40 atoms) on 16 vCPUs, summing to 6.5 min.", "Together these used 8.4 vCPU-hours and 3 s of an H100.", "These runs were for 4 cuts of its faces together."]}}